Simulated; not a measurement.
{"formula": "Zr5TaSb2", "space_group": "I4/mcm", "property": "Bader charges", "method": {"name": "r²SCAN, with Bader's analysis of the density", "program": "our DFT code", "known_error": "In our tests on over 100 crystals, our DFT code's and VASP's mean charges of an element differed by 0.01 e in the median, and by about 0.3 e at most, in perchlorates, where our DFT code's match a calculation with all the electrons."}, "notes": ["Sites are numbered by element in the order of the structure's list, and are given only where an element's atoms differ by 0.05 e or more.", "A Bader charge is not an oxidation state: in a salt it's usually smaller, and in an alloy it also counts how the atoms share the space.", "Our own script averages the atoms' charges, and gives any maximum of the density on a bond between two like atoms of a non-metal or metalloid to those atoms.", "Electrons between the atoms, as in an electride, count as an atom's unless the density has a maximum there.", "The values leave out spin–orbit coupling."], "structure": {"cell": {"a": 11.246, "c": 5.653}, "sites": [["Zr", "4b", 0, 0.5, 0.25], ["Zr", "16k", 0.0775, 0.214, 0], ["Ta", "4a", 0, 0, 0.25], ["Sb", "8h", 0.1613, 0.6613, 0]], "relaxed_in": "r²SCAN", "starting_structure": "a calculated one, made by putting other elements into a structure from the Materials Project or the Crystallography Open Database and relaxing it with the learned potential PET-OMat"}, "values": {"mean_charges_e": {"Zr": 0.98, "Ta": -1.56, "Sb": -1.68}, "charges_of_unlike_sites_e": {"Zr1": 0.85, "Zr2": 1.02}, "mean_basin_volumes_Å3": {"Zr": 17.9, "Ta": 26.5, "Sb": 31.3}}, "ground_state": {"method": "r²SCAN", "program": "our DFT code", "energy_above_hull_meV_per_atom": 34, "magnetic_order": "none"}, "run_times": {"this_property": ["Our DFT code, r²SCAN single point with Bader charges (16 atoms, 320 k-points): 26 s on 16 vCPUs (AMD EPYC)."]}}